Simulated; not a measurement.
{"formula": "SrAg2SiSe4", "space_group": "I222", "property": "band gap", "method": {"name": "HSE06, without phonons or spin–orbit coupling, but for the values that name the coupling", "program": "dft", "known_error": "In our tests on 80 compounds of Cu or Ag, HSE06 missed the measured gap by 0.35 eV on average, and was usually too narrow."}, "notes": ["Coordinates of k are in the reciprocal axes of the conventional cell."], "structure": {"cell": {"a": 7.057, "b": 7.105, "c": 7.842}, "sites": [["Ag", "4i", 0, 0, 0.3091], ["Sr", "2b", 0.5, 0, 0], ["Si", "2d", 0, 0.5, 0], ["Se", "8k", 0.1868, 0.3097, 0.1624]], "relaxed_in": "r²SCAN+rVV10", "starting_structure": "a calculated one, made by putting other elements into a structure from the Materials Project or the Crystallography Open Database and relaxing it with the learned potential PET-OMat"}, "values": {"band_gap_eV": 0.97, "gap_type": "indirect", "valence_top_at": "zone-boundary point k = (0, 0, 1)", "conduction_bottom_at": "Γ", "least_direct_gap_eV": 1.34, "least_direct_gap_at": "zone-boundary point k = (0, 0, 1)", "band_gap_with_spin_orbit_eV": 0.97}, "ground_state": {"method": "r²SCAN+rVV10", "program": "dft", "energy_above_hull_meV_per_atom": 0, "band_gap_eV": 0.5, "magnetic_order": "none"}, "notes_on_the_results": {"notes": ["Spin–orbit coupling doesn't change the gap in r²SCAN on this structure, and so is taken not to change HSE06's."]}, "run_times": {"this_property": ["HSE06 single point (8 atoms, 96 k-points): 23 s on 16 vCPUs (AMD EPYC).", "HSE06 single point (8 atoms, 96 k-points): 18 min on 16 vCPUs (AMD EPYC).", "r²SCAN single point, 2 runs (8 atoms): 8 s (4×4×4 k-mesh) and 16 s (192 k-points) on 4 vCPUs (AMD EPYC).", "r²SCAN single point with band energies, 2 runs (8 atoms, 108 k-points): 11 s (bands at 8 k-points) and 35 s (bands at 102 k-points) on 4 vCPUs (AMD EPYC).", "r²SCAN+SOC single point with band energies (8 atoms, 72 k-points, with a search for the band edges over many further k-points): 42 s on 16 vCPUs (AMD EPYC).", "Together these used 5.0 vCPU-hours.", "Of these, the runs added for a study of the band edges with spin–orbit coupling (methods run: r²SCAN, r²SCAN+SOC) used 16 vCPU-minutes.", "A calculation may also rest on runs that weren't added for it."]}}